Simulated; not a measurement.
{"formula": "MnPt", "space_group": "P4/mmm", "property": "altermagnetism and spin splitting", "method": {"name": "r²SCAN", "program": "dft", "known_error": "Its classing of a given order agreed with a second analysis for all 137 antiferromagnets in our tests, so it is as sure as the calculated order and structure."}, "notes": ["In the calculated order, spins are opposed in all of the Mn–Mn pairs at 2.83 Å and in none at 3.66 Å. The real crystal's pattern can be another.", "The values leave out spin–orbit coupling.", "The remaining notes are on the crystal's structure and ground state.", "r²SCAN can give a metal moments that are too large, or that the real one lacks, and can choose the wrong order.", "r²SCAN's large moments on Mn made several metals' volumes over 5% too large in our tests."], "values": {"is_altermagnet": false, "largest_spin_moment_within_a_sphere_μB": 4.04}, "measured": ["Measured: ordered moment 4.3 μB (powder, for Mn, 295 K, neutron diffraction).", "Measured: ordered moment 4.3 μB (for Mn, atomically ordered)."], "structure": {"cell": {"a": 2.834, "c": 3.659}, "sites": [["Mn", "1a", 0, 0, 0], ["Pt", "1d", 0.5, 0.5, 0.5]], "relaxed_in": "r²SCAN", "starting_structure": "a measured one from the Crystallography Open Database"}, "ground_state": {"method": "r²SCAN", "program": "dft", "energy_above_hull_meV_per_atom": 0, "magnetic_order": "antiferromagnetic"}, "notes_on_the_results": {"notes": ["It isn't an altermagnet, since a translation takes one spin's atoms to the other's, which makes the two spins' bands the same at every k-point. None of the orders that were searched is one."]}}